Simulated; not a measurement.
{"formula": "ZrS", "space_group": "P4/nmm", "property": "relaxed structure and formation energy", "method": {"name": "r²SCAN", "program": "dft", "known_error": "On compounds other than oxides and halides in our tests, it missed measured formation enthalpies by 0.06 eV per atom and volumes by 1.6% on average. Its competing phases and elements may have used any of our builds. Put on one zero, their energies agreed within 0.13 meV per atom in nine of ten, but about one magnetic run in fifty ended in another state."}, "notes": ["A learned potential took the relaxation's first steps, and DFT finished it. No distortion of lower symmetry was looked for, except any that an order of spins or orbitals brings, so the crystal may be unstable against one.", "The hull is built from a list of measured and predicted phases of these elements, in the same method. Most of those were relaxed by a learned potential and then loosely by DFT, which in a few left the potential's cell as it was.", "In our tests the cohesive energies of 22 transition metals missed by 0.4 eV per atom on average, and a compound carries its elements' errors in proportion.", "The states at the Fermi level are averaged over about 0.1 eV.", "The formation energy is relative to ω-Zr (lower in r²SCAN than its usual form) and orthorhombic S₈."], "structure": {"origin_choice": 2, "cell": {"a": 3.602, "c": 5.552}, "sites": [["Zr", "2c", 0.25, 0.25, 0.1861], ["S", "2c", 0.25, 0.25, 0.7036]], "relaxed_in": "r²SCAN", "before_relaxation": {"source": "a calculated one from the Materials Project", "space_group": "P4/nmm", "origin_choice": 2, "cell": {"a": 3.588, "c": 5.599}, "sites": [["Zr", "2c", 0.25, 0.25, 0.1831], ["S", "2c", 0.25, 0.25, 0.6981]]}}, "values": {"formation_energy_eV_per_atom": -1.663, "energy_above_hull_meV_per_atom": 197, "cohesive_energy_eV_per_atom": 5.99, "band_gap_eV": 0.0, "states_at_fermi_level_per_eV_per_atom": 0.67, "unenhanced_sommerfeld_coefficient_mJ_per_K2_per_mol_of_atoms": 1.57, "density_g_per_cm3": 5.68, "volume_Å3_per_atom": 18.01, "magnetic_order": "none", "dimensions_of_bonding": 3, "is_polar": false, "nearest_neighbours_Å": {"Zr–S": 2.62}, "neighbours": {"Zr": "6 S (4 at 2.62, 1 at 2.68 and 1 at 2.87 Å) and 8 Zr (4 at 3.28 and 4 at 3.60 Å) [ZrS₆ octahedron, angles 76 to 104°]", "S": "6 Zr (4 at 2.62, 1 at 2.68 and 1 at 2.87 Å)"}, "lowest_mixture_of_other_formulas": [{"formula": "Zr5S6", "space_group": "P-3m1", "share_of_atoms": 0.786, "formation_energy_eV_per_atom": -1.776, "structure_is_by_analogy": true}, {"formula": "Zr2S", "space_group": "Pnnm", "share_of_atoms": 0.214, "formation_energy_eV_per_atom": -1.25, "structure_is_from": "the Materials Project"}], "energy_above_that_mixture_meV_per_atom": 1}, "measured": ["Measured on ZrS (NaCl type, Fm-3m): band gap 0 eV (a metal, no gap).", "Measured: volume 19.88 Å³/atom (diffraction)."], "notes_on_the_results": {"notes": ["Through its 6 S, Zr shares edges with 12 Zr, and corners with 6 Zr (Zr–S–Zr 153 to 180°).", "The crystal lies 197 meV per atom above another structure of this formula, one built by analogy with a form of HfS, in space group P-6m2. That structure has a formation energy of −1.859 eV per atom and 17.9 Å³ per atom, and is listed with 2 atoms in its primitive cell. On its own mesh of k-points, that structure's gap is zero in r²SCAN.", "No lower state came from starting with parallel or opposed spins."]}, "run_times": {"relaxation_and_ground_state": ["r²SCAN single point, 13 runs: from 3 s (4 atoms, 512 k-points, light settings) to 20 s (8 atoms, 250 k-points, spin-polarised, light settings) on 4 vCPUs, summing to 2.2 min.", "r²SCAN relaxation, 4 runs (4 atoms): from 3 s (512 k-points, 2 steps) to 18 s (2,904 k-points, 7 steps) on 4 vCPUs, summing to 48 s.", "r²SCAN single point with band energies (4 atoms, 640 k-points, bands at 270 k-points): 4 s on 4 vCPUs (Intel Xeon 6975P-C).", "Together these used 12 vCPU-minutes."]}}